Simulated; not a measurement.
{"formula": "Sc5Ga3", "space_group": "P6_3/mcm", "property": "relaxed structure and ground state", "method": {"name": "AM05", "program": "VASP 6.6.1", "in_general": "The crystal is relaxed with density functional theory in VASP, a plane-wave PAW code, using AM05, a GGA functional, with spin. DFT starts from a learned potential's guess (PET-MAD or PET-OMat) where that lies near the starting structure, and from the starting structure too where the guess goes far. A few collinear magnetic orders are tried wherever a moment survives, and the relaxation keeps the starting symmetry unless such an order lowers it. All this is at 0 K, for perfectly ordered crystals, without zero-point energy, spin–orbit coupling, a Hubbard U or long-range dispersion forces. VASP gives the energies, forces and stresses, and our own optimiser moves the atoms and the cell, with the stress corrected for the finite cutoff."}, "structure": {"cell": {"a": 8.026, "c": 5.851}, "sites": [["Sc", "4d", "1/3", "2/3", 0], ["Sc", "6g", 0.2407, 0, 0.25], ["Ga", "6g", 0.5998, 0, 0.25]], "relaxed_in": "AM05", "starting_structure": "a calculated one from the Materials Project", "before_relaxation": {"space_group": "P6_3/mcm", "cell": {"a": 8.092, "c": 5.948}, "sites": [["Sc", "4d", "1/3", "2/3", 0], ["Sc", "6g", 0.2447, 0, 0.25], ["Ga", "6g", 0.603, 0, 0.25]]}}, "values": {"volume_Å3_per_atom": 20.4, "density_g_per_cm3": 4.42, "formation_energy_eV_per_atom": -0.539, "band_gap_eV": 0.0, "magnetic_order": "none"}, "notes_on_the_results": {"notes": ["Relaxed Sc₅Ga₃: space group P6_3/mcm, 16 atoms in the primitive cell, 20.40 Å³ per atom, 4.42 g/cm³", "Neighbours: Sc1 has 6 Ga at 2.85 Å and 8 Sc (2 at 2.93 and 6 at 3.44 Å). Sc2 has 5 Ga (2 at 2.80, 1 at 2.88 and 2 at 3.19 Å) and 10 Sc (2 at 3.35, 4 at 3.44 and 4 at 3.51 Å). Ga has 9 Sc at 2.80 to 3.19 Å and 2 Ga at 3.34 Å.", "Formation energy: −0.539 eV per atom, from hcp Sc (space group P6_3/mmc) and α-Ga (space group Cmce).", "Magnetism: no moments. No lower state came from starting with parallel or opposed spins.", "Band gap (AM05): none, so it is a metal. The density of states at the Fermi level, averaged over about 0.1 eV, is 1.28 per eV per atom."]}, "run_times": {"this_calculation": ["The learned potential PET-MAD, first guess at the structure, which DFT may not use (16 atoms): 12 s on 4 vCPUs (Intel Xeon).", "VASP, AM05 single point, 10 runs (16 atoms): from 55 s (3×3×3 k-mesh, spin-polarised, light settings) to 4.2 min (96 k-points, spin-polarised, light settings) on 32 vCPUs, summing to 19 min.", "The learned potential PET-OMat, finite-difference Hessian to precondition DFT's relaxation (16 atoms): 10 s on 4 vCPUs (AMD EPYC).", "VASP, AM05 relaxation (16 atoms, 80 k-points, 4 steps): 4.0 min on 32 vCPUs (AMD EPYC).", "VASP, AM05 single point with band energies (16 atoms, 175 k-points, bands at 64 k-points): 5.9 min on 32 vCPUs (AMD EPYC).", "Together these used 16 vCPU-hours."]}}